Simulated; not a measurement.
{"fragment": "HCHO", "formula": "CH2O", "face": "TaSi₂(10-12)", "about": "Part of a network of reactions for the thermal atomic layer deposition of TaSi2 on itself. The slab was cut from the crystal at rev-vdW-DF2's lattice (a = 4.800, c = 6.586 Å), and is 7.6 Å thick, with its lowest 52% of atoms held and Si outermost. In rev-vdW-DF2 it had the lowest surface energy of 24 endings of 6 low-index faces that aren't polar, each in its smallest cell, at chemical potentials midway between those of the film's equilibria with its two neighbouring solids. In rev-vdW-DF2's tests of this slab with Cl, CO and an adatom, a finer k-mesh than the energies' moved an energy of adsorption by up to 0.009 eV (0.6%), a wider cell (where the site was the same) by 0.01 eV (0.7%), and more held layers by 0.06 eV (3.8%), where the percentages are of those energies' mean size.", "method": "Plane-wave PAW DFT. rev-vdW-DF2 made the structures and vibrations, from starts that learned potentials proposed, and r²SCAN+rVV10, optB88-vdW and RPBE are single points on those structures. optB88-vdW is close kin to rev-vdW-DF2, so their agreement shows little, and RPBE has no dispersion, so it binds large fragments too weakly. A star marks what is adsorbed. Each fragment is alone in its cell on a clean face, where a film that grows is crowded and rough. Energies are electronic, with no zero-point energy unless they say so. The slab is Ta27Si60, with its lowest 45 atoms held, in a cell of 1.53 nm² by 22.5 Å, with a dipole correction. Its k-mesh is 2×2 shifted for structures and 3×3 shifted for energies, which are extrapolated from a Gaussian smearing of 0.2 eV. Each energy had a search for lower electronic states. rev-vdW-DF2's also tested for a magnet, and the other methods have spin only where it found one. Free molecules and solids were relaxed in rev-vdW-DF2 too, in cells and meshes of their own, and each method has one cutoff for them and the slab. Atoms count as bonded within 1.22 times the sum of their covalent radii plus 0.1 Å, and hollows of different stacking aren't told apart. Wavenumbers are with the slab held still, so by the reduced mass the stretch of a bond to one of its atoms is too low, by up to about half where that atom is much the lighter.", "search": "The learned potential PET-MAD relaxed 40 starts, which were made by docking it at random sites. It then tried 16 changes to the lowest. Another learned potential relaxed 96 more starts. DFT relaxed 3 of the proposed structures.", "known_errors": ["Against 9 binding energies of H, O and small molecules on Ru, Rh and Ir, derived from measurements, the mean absolute error was 0.33 eV (29% of the mean size) in rev-vdW-DF2, 0.49 (43%) in r²SCAN+rVV10, 0.33 (29%) in optB88-vdW and 0.29 (25%) in RPBE. In rev-vdW-DF2, all of them were too strong. RPBE's error is mostly that of NH₃ and two alkanes, which it binds too weakly or not at all. In rev-vdW-DF2, 7 differences between them of over 0.2 eV (0.61 on average) were 25% off, and 100% had the right sign. So rev-vdW-DF2 missed our pass mark (0.2 eV and 25%, with differences under 50% off and 85% right in sign). Trends between faces are barely tested. No measured case had a halogen, a precursor or a large ligand, or was on Mo or a compound.", "A random 75 early fragments were searched again, about three times as hard and from another seed. In rev-vdW-DF2 that found a state over 0.1 eV lower (3% of a mean formation energy) in 6 of them, by at most 0.8 eV. The larger ones among them had had about 50 to 65 starts on PET-MAD, where later ones have 112."], "adsorption_energy_eV": {"reaction": "HCHO(g) → HCHO*", "rev-vdW-DF2": -1.97, "r²SCAN+rVV10": -2.19, "optB88-vdW": -2.04, "RPBE": -1.14, "range": "1.05 eV, 57% of their mean size (0.22 eV without RPBE)", "signs": "agree"}, "formation_energy_eV": {"reaction": "CH4(g) + H2O(g) → HCHO* + 2 H2(g)", "rev-vdW-DF2": 0.37, "r²SCAN+rVV10": 0.42, "optB88-vdW": 0.22, "RPBE": 1.23, "range": "1.01 eV, 180% of their mean size (0.20 eV without RPBE)", "signs": "agree"}, "desorption": {"about": "Whole, by detailed balance with an ideal gas, assuming that every collision sticks with no barrier, on 15 sites a nm². It may react sooner. The adsorbate's atoms vibrate harmonically on a rigid slab, with imaginary modes and those under 50 cm⁻¹ raised to that, which understates the entropy of what is loosely bound.", "°C": [200, 300, 400], "rev-vdW-DF2_zero_point_change_on_adsorbing_eV": 0.11, "free_energy_of_adsorption_at_10_Pa_eV": {"rev-vdW-DF2": [-0.62, -0.35, -0.09], "r²SCAN+rVV10": [-0.84, -0.57, -0.31], "optB88-vdW": [-0.69, -0.42, -0.15], "RPBE": [0.22, 0.49, 0.75]}, "log10_rate_constant_per_s": {"rev-vdW-DF2": [-2.4, 1.0, 3.4], "r²SCAN+rVV10": [-4.8, -0.9, 1.8], "optB88-vdW": [-3.1, 0.4, 2.9], "RPBE": [6.5, 8.4, 9.7], "range": [11.3, 9.3, 7.9], "range_without_RPBE": [2.4, 1.9, 1.6]}}, "in_rev-vdW-DF2": {"bonded": "C to 1 Si; O to 2 Ta", "bonds_to_the_slab_Å": {"C1–Si(s)": [1.94], "O4–Ta(s)": [2.1, 2.18]}, "own_bonds_Å": {"C1–H2": 1.1, "C1–H3": 1.1, "C1–O4": 1.44}, "bader_charge_e": -1.22, "bader_charges_e": {"C1": -0.14, "H2": 0.04, "H3": 0.04, "O4": -1.16}, "work_function_eV": {"clean": 4.94, "with_it": 4.68}, "d_band_centre_of_the_bonded_atoms_when_clean_eV": 0.59, "largest_move_of_a_slab_atom_Å": 1.34, "wavenumbers_cm-1": "187 250 317 366 519 732 915 1167 1187 1402 2917 2982", "poses_and_their_eV_above_it_on_the_structures_mesh": [["C to 1 Si; O to 2 Ta", 0.0], ["C to 1 Si; O to 1 Si and 1 Ta", 0.22], ["C to 1 Si; O to 1 Ta", 0.29]], "structure_Å": "C1 0.00 0.00 1.02; H2 0.74 -0.63 1.53; H3 -0.48 0.69 1.74; O4 0.64 0.77 -0.02; Si(s) -1.27 -1.03 -0.03; Ta(s) -0.63 1.61 -1.57; Ta(s) 2.35 0.47 -1.19"}, "notes_on_the_results": {"doubts": ["It moves an atom of the slab by 1.34 Å, so it doesn't simply lie on the face as that was cut."]}, "run_times": ["a search for a fragment's poses with the learned potential PET-MAD (91 atoms): 185 s on 16 vCPUs (Intel Xeon).", "relaxations with a learned potential, and not DFT (91 atoms): 14 s on one shared H100.", "rev-vdW-DF2 relaxation of a slab, 4 runs (87 to 91 atoms): 36 to 164 s each on 16 vCPUs (AMD EPYC, Intel Xeon).", "rev-vdW-DF2 single point on a slab, with a search for lower electronic states, 3 runs (87 to 91 atoms): 24 to 495 s each on 16 vCPUs (AMD EPYC).", "r²SCAN+rVV10 single point on a slab, with a search for lower electronic states, 2 runs (87 to 91 atoms): 109 to 369 s each on 16 vCPUs (AMD EPYC).", "optB88-vdW single point on a slab, with a search for lower electronic states, 2 runs (87 to 91 atoms): 45 to 75 s each on 16 vCPUs (AMD EPYC).", "RPBE single point on a slab, with a search for lower electronic states, 2 runs (87 to 91 atoms): 39 to 67 s each on 16 vCPUs (AMD EPYC).", "rev-vdW-DF2 force constants of an adsorbate by finite differences in the DFT code (91 atoms): 758 s on 16 vCPUs (AMD EPYC)."]}